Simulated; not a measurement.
{"formula": "Ag2GeF8", "space_group": "C2/m", "property": "altermagnetism and spin splitting", "method": {"name": "r²SCAN+rVV10", "program": "dft", "known_error": "Its classing of a given order agreed with a second analysis for all 137 antiferromagnets in our tests, so it is as sure as the calculated order and structure."}, "notes": ["These values belong to the calculated collinear order, which may well not be the real one, and another order would have others.", "The remaining notes are on the crystal's structure and ground state.", "Without a U, the gap in r²SCAN+rVV10 of a compound with moments on an open d shell can be several times too narrow.", "r²SCAN+rVV10 can choose the wrong magnetic order, or give one to a crystal that really has none."], "caution": "The crystal's structure or ground state is in some doubt; see the notes after the results.", "values": {"is_altermagnet": false, "largest_spin_moment_within_a_sphere_μB": 0.53}, "structure": {"cell": {"a": 8.814, "b": 7.048, "c": 4.594, "beta": 98.37}, "sites": [["Ag", "4i", 0.3567, 0, 0.7258], ["Ge", "2a", 0, 0, 0], ["F", "4i", 0.1196, 0, 0.708], ["F", "4i", 0.4113, 0, 0.2449], ["F", "8j", 0.1223, 0.1776, 0.1894]], "relaxed_in": "r²SCAN+rVV10", "starting_structure": "a calculated one from the Alexandria database"}, "ground_state": {"method": "r²SCAN+rVV10", "program": "dft", "energy_above_hull_meV_per_atom": 39, "magnetic_order": "antiferromagnetic"}, "notes_on_the_results": {"notes": ["In the calculated order, spins are parallel out to 3.30 Å, and opposed in all of the Ag–Ag pairs at 3.49 Å and in none at 4.37 Å. The real crystal's pattern can be another.", "It isn't an altermagnet, since a translation takes one spin's atoms to the other's, which makes the two spins' bands the same at every k-point. None of the orders that were searched is one.", "The remaining notes are on the crystal's structure and ground state.", "The crystal's relaxation moved far from the starting structure.", "The crystal's strongest bonds, judged by their lengths, formed layers before its relaxation, and now form a three-dimensional network."]}}